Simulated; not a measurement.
{"title": "A matched pair for the selective deposition of TiN: TiI₄, with SiMe₃(NMe₂) as the inhibitor, on H-terminated Si and on SiO₂", "precursor": "TiI₄ [titanium tetraiodide]", "inhibitor": "SiMe₃(NMe₂) [(dimethylamino)trimethylsilane]", "co-reactant": "NH₃ [ammonia]", "series": ["Selective deposition: TiI₄ [titanium tetraiodide], after SiMe₃(NMe₂) [(dimethylamino)trimethylsilane], on two surfaces. The first is each member in turn, and the second is amorphous SiO₂ with 4.1 OH per nm²", "Selective deposition: each precursor, after SiMe₃(NMe₂) [(dimethylamino)trimethylsilane], on two surfaces. The first is Si(100)-(2×1), with one H on each dimer atom, and the second is amorphous SiO₂ with 4.1 OH per nm²"], "method": "Plane-wave PAW DFT, on periodic slabs. Learned potentials quenched any glass and proposed the poses and paths, and r²SCAN+rVV10 refined the lowest, so it gives the structures, bond lengths and charges. The other functionals' energies are single points on those structures, with hybrids only where the slab has a gap. A lower pose or path may exist, and only a few sorts of first reaction were searched. On a layer those were up to three sorts at what is left of the surface, and one attack on the inhibitor.", "known_errors": "Such calculations failed our test of whether they predict a measured selectivity. A kinetic rule, which we fixed beforehand, turned their energies into a call of growth on one surface, on the other, or with no selectivity. It was right for 22 of 50 published cases (44%), where always saying “no selectivity” is right for 25. Of the 25 selective cases it got 6 and had 3 backwards, and it called 9 of the other 25 selective. Where all the functionals agreed it was right for 19 of 38. On 24 further cases it got 11, as does that same guess. This tests the slabs, the energies and that rule together, and says nothing of any one energy's accuracy. The simpler comparisons of rates that are given here weren't tested themselves, and neither they nor the methods' agreement should be read as a forecast of whether or where a film grows. Each surface is one small, ideal patch, which is taken to stay as it is. A rate is that of the most reactive site that was found, however scarce, so a face with few such sites can seem as reactive as one with many. Steps, grain boundaries, dirt, later reactions, the precursor's decomposition in the gas and the growth of nuclei are left out, so a ratio of first steps' rates isn't a film's selectivity. This method's transition states missed our check against measurements: r²SCAN+rVV10 put 18 of 19, mostly of small molecules on silicon and metals, lower against the gas than experiments do, and was off by 0.38 eV on average (76% of their mean size, or 3.7 decades in a rate at 250 °C), and rev-vdW-DF2 by 0.30 eV (59%). A second check judged r²SCAN+rVV10's mean errors by pass marks that we fixed beforehand. Its measurements are mostly of small molecules, and its desorptions mostly of weakly bound ones, near 200 K. The 55 free-energy barriers to desorption from metals were 22% off, mostly too high, which passes, but is no better than guessing one value for all (rev-vdW-DF2 was 30% off, mostly too low, and misses). Without Au and Ag r²SCAN+rVV10's error is 32%, which would miss. The 31 on bare oxides and graphite were 18% off, which passes (rev-vdW-DF2 was 29% off, and misses). The 20 prefactors of desorption were 1.5 decades off, mostly too high, which only just passes, but is no better than guessing one value for all. The 16 free-energy barriers to a first reaction on metals were 26% off, mostly too low, which misses (rev-vdW-DF2 was 26% off, mostly too low, and misses). The 14 free-energy barriers to a layer's decomposition on metals were 51% off, mostly too high, which misses, and is no better than guessing one value for all (rev-vdW-DF2 was 50% off, and misses). The worst was four times too high, in a perfect layer that left its fragments no free site, and 3 more layers gave no value. The 10 chances that a precursor reacts at a collision were 4.2 decades off, too high in 8, which misses, and is no better than guessing one value for all (rev-vdW-DF2 was 4.0 decades off, too high in 8, and misses). About half of those references are our estimates from the dose that saturates a face, whereas the calculation is for its best site. The 12 chances that H₂ or CH₄ reacts at a collision with a metal were 1.6 decades off, too high in 12, which passes (rev-vdW-DF2 was 1.0 decades off, too high in 10, and passes). The 43 full layers' densities were 27% off, which misses. On metals the outcome was right for 42 of 43 molecules that react on heating, and 18 of 27 that leave whole, which misses. Another 5 of its slowest cases hadn't ended. No rate was checked for a precursor of Mo, Ru or Hf, on a native oxide, or for any precursor on a layer. Our H-terminated Si(100) is taken to keep all its H, but a dimer's loss of H₂ costs only 2.2 eV on average in r²SCAN+rVV10. So a hot face has some bare dimers, whose reactions are left out, and can outweigh those that are given. The SiO₂ slab isn't in its lowest form. The values here count from the slab as it was prepared, unless they say otherwise.", "definitions": "Energies are electronic ones, in eV, with no zero-point term. A binding energy, a top and a reaction energy count from the surface and the molecule apart, and are negative where they lie lower. A reaction's top is its highest saddle, or what stands in for one, and its products may lie higher still. Its barrier is that top above the whole molecule's bound state, as it's given. No barrier was searched between that state and the gas or a path's start, so the desorption barrier is taken as the binding's size. A reaction's values are those of the site where its path was followed, and its product may lie lower at another. A table of the fastest reaction's rates takes each method's own fastest at each temperature. But on a layer each reaction's way in from the gas was followed too, and gives the top where it's the harder step. A layer's loss counts from the intact layer, with any co-reactant apart. It's that of one of the better-held molecules, so a weaker one may go sooner, and the last ones later. A method that has no value for it is given r²SCAN+rVV10's in the fates. Those and the uptakes are a freshly dosed layer's, before any co-reactant. A star marks what is bound to the surface, and ·H a molecule or ligand that has taken up a hydrogen.", "rates": {"about": "Rates are by transition-state theory, from each named method's energies on r²SCAN+rVV10's structures, with a value for each temperature. The spread is the range of the methods' logarithms. rev-vdW-DF2 and optB88-vdW are close kin, so their agreement shows little. Gases are ideal, with their translation, rigid rotation, symmetry number and spin. Calculated vibrations are r²SCAN+rVV10's harmonic ones, of the whole molecule and of the surface's light atoms that it engages. A small imaginary one counts as real, and any under 50 cm⁻¹ is raised to that. Vibrations from the clean face are r²SCAN+rVV10's harmonic ones for the same sort of state without the inhibitor, so they leave out any entropy that crowding takes. Estimated vibrations come from a rule of ours, which turns a gas's rigid motions into soft vibrations and is fitted to calculated ones, so their prefactors are only typical ones. On 919 calculated states, most of them outside that fit, it misses the free energy's thermal part by 12% on average (about 13-fold in a rate at 280 °C), and by far more with bulky ligands, so it's shifted to match a like calculated state where there is one. Every site is taken to cover 0.2 nm², to match the calculated one, to ignore its neighbours and to trap each molecule that strikes it while it's empty. Desorption follows from that by detailed balance. “At once” marks a constant over kT/h, about 10¹³ s⁻¹, where this theory fails and no spread is given. A reaction's rate is how fast an unreacted site is converted for good, if that were its only reaction. A product can fall back until its by-product leaves, or until a further step uses it up, which is assumed to take a second. Only the time that a site spends unreacted is counted, so a rate can exceed that step's. A layer's group that leaves as a molecule counts as lost only once it's in the gas. The rate includes the wait for a molecule, so it can't exceed the collisions, and methods that all reach that limit may still differ on the barrier. Tunnelling, other conformers and a weakly bound molecule's free gliding are left out, so the spread isn't the whole error. These are single steps on an ideal face, and not rates of growth.", "celsius": [250, 400, 550], "pressures_Pa": {"precursor": 10, "inhibitor": 100, "co-reactant": 100}}, "surfaces": {"H-terminated Si": {"is": "Si(100)-(2×1), with one H on each dimer atom", "note": "This is the flat monohydride, whereas a wafer that was last cleaned in HF is rougher and richer in H.", "slab's_band_edges_from_the_vacuum_eV": {"r²SCAN+rVV10": {"highest_filled": -5.24, "lowest_empty": -3.56}, "HSE06-D3(BJ)": {"highest_filled": -5.49, "lowest_empty": -3.37}}}, "SiO₂": {"is": "amorphous SiO₂ with 4.1 OH per nm²", "note": "This is one patch of 1.5 nm² of one glass, whose sites differ from each other and from other patches'. It has strained small rings, and hollows about 5 Å deep.", "slab's_band_edges_from_the_vacuum_eV": {"r²SCAN+rVV10": {"highest_filled": -8.15, "lowest_empty": -1.93}, "HSE06-D3(BJ)": {"highest_filled": -9.09, "lowest_empty": -1.75}}}}, "precursor_on_the_clean_surfaces": {"H-terminated Si": {"cell": "1.18 nm², 80 atoms before the gas, 2×2 k-points and 510 eV", "whole_molecule": {"held_by": "no bond or hydrogen bond, going by distances", "shortest_distances_Å": {"its Ti to the face's H": 3.22}, "binding_energy_eV": {"r²SCAN+rVV10": -0.45, "rev-vdW-DF2": -0.46, "optB88-vdW": -0.62, "HSE06-D3(BJ)": -0.8, "spread": "0.35 eV (78%)"}, "vibrations": "calculated", "desorption": {"log10_rate_constant_per_second": {"r²SCAN+rVV10": ["at once", "at once", "at once"], "rev-vdW-DF2": ["at once", "at once", "at once"], "optB88-vdW": [12.3, "at once", "at once"], "HSE06-D3(BJ)": [10.6, 12.0, 12.9]}}}, "fastest_reaction_by_r²SCAN+rVV10_at_400_C": {"equation": "Si–H* + TiI₄ → Si–I* + TiHI₃", "sort": "a swap of its I for the hydrogen of the face's Si–H", "lengths_at_its_top_Å": {"Si–H, parting": 2.05, "Si–I, forming": 2.63, "Ti–H, forming": 1.76}, "barrier_eV": {"r²SCAN+rVV10": 1.06, "rev-vdW-DF2": 1.03, "optB88-vdW": 1.08, "HSE06-D3(BJ)": 0.87, "spread": "0.21 eV (20%)"}, "top_eV": {"r²SCAN+rVV10": 0.61, "rev-vdW-DF2": 0.57, "optB88-vdW": 0.46, "HSE06-D3(BJ)": 0.07, "spread": "0.54 eV (89%)"}, "reaction_energy_with_the_by_product_in_the_gas_eV": {"r²SCAN+rVV10": 0.92, "rev-vdW-DF2": 0.88, "optB88-vdW": 0.87, "HSE06-D3(BJ)": 0.71, "spread": "0.21 eV (23%)"}, "desorption_barrier_of_the_by_product_eV": {"r²SCAN+rVV10": 0.71, "rev-vdW-DF2": 0.67, "optB88-vdW": 0.75, "HSE06-D3(BJ)": 1.15, "spread": "0.48 eV (68%)"}, "vibrations": "calculated", "log10_prefactor_per_second_at_400_C": 12.2}, "log10_rate_of_the_fastest_reaction_per_site_per_second": {"r²SCAN+rVV10": [-7.7, -6.2, -5.3], "rev-vdW-DF2": [-7.3, -6.0, -5.1], "optB88-vdW": [-6.2, -5.1, -4.3], "HSE06-D3(BJ)": [-2.5, -2.2, -1.9], "spread": [5.2, 4.0, 3.4]}, "other_reactions": [{"equation": "TiI₄ → TiI₃* + I*, opening one of the face's Si–Si bonds", "r²SCAN+rVV10": {"top_eV": 0.99, "reaction_energy_eV": 0.58}, "notes_on_the_results": {"doubts": ["At 400 °C its product mostly falls back."]}}, {"equation": "Si–H* + TiI₄ → Si–TiI₃* + HI", "r²SCAN+rVV10": {"top_eV": 1.25, "reaction_energy_with_the_by_product_in_the_gas_eV": 1.08}}]}, "SiO₂": {"cell": "1.45 nm², 101 atoms before the gas, 1×1 k-points and 540 eV", "whole_molecule": {"held_by": "2 bonds between its Ti and the face's O and 1 hydrogen bond between its I and the face's H", "shortest_distances_Å": {"its Ti to the face's O": 2.2, "its I to the face's H": 2.68}, "its_most_stretched_bond": "Ti–I, by 7%", "bader_charge_of_the_bound_molecule_e": -0.02, "binding_energy_eV": {"r²SCAN+rVV10": -0.78, "rev-vdW-DF2": -0.57, "optB88-vdW": -0.82, "HSE06-D3(BJ)": -1.07, "ωB97M-V": -0.9, "spread": "0.50 eV (64%)"}, "vibrations": "calculated", "desorption": {"log10_prefactor_per_second_at_400_C": 18.0, "log10_rate_constant_per_second": {"r²SCAN+rVV10": [11.6, 13.0, "at once"], "rev-vdW-DF2": ["at once", "at once", "at once"], "optB88-vdW": [11.1, 12.7, "at once"], "HSE06-D3(BJ)": [8.8, 10.9, 12.1], "ωB97M-V": [10.4, 12.1, 13.2]}}}, "fastest_reaction_by_r²SCAN+rVV10_at_400_C": {"equation": "O–H* + TiI₄ → O–TiI₃* + HI", "sort": "exchange of its I with the face's O–H", "lengths_at_its_top_Å": {"O–H, parting": 1.11, "H–I, forming": 2.01, "Ti–O, forming": 1.94}, "barrier_eV": {"r²SCAN+rVV10": 0.43, "rev-vdW-DF2": 0.28, "optB88-vdW": 0.31, "HSE06-D3(BJ)": 0.44, "ωB97M-V": 0.6, "spread": "0.32 eV (74%)"}, "top_eV": {"r²SCAN+rVV10": -0.35, "rev-vdW-DF2": -0.28, "optB88-vdW": -0.51, "HSE06-D3(BJ)": -0.63, "ωB97M-V": -0.3, "spread": "0.35 eV (100%)"}, "reaction_energy_with_the_by_product_in_the_gas_eV": {"r²SCAN+rVV10": -0.48, "rev-vdW-DF2": -0.46, "optB88-vdW": -0.64, "HSE06-D3(BJ)": -0.74, "ωB97M-V": -0.68, "spread": "0.28 eV (58%)"}, "desorption_barrier_of_the_by_product_eV": {"r²SCAN+rVV10": 0.24, "rev-vdW-DF2": 0.22, "optB88-vdW": 0.32, "HSE06-D3(BJ)": 0.34, "ωB97M-V": 0.26, "spread": "0.12 eV (50%)"}, "vibrations": "calculated", "log10_prefactor_per_second_at_400_C": 12.3, "notes_on_the_results": {"doubts": ["A path with a saddle 0.10 eV lower was passed over, for its poorer product or its other stages."]}}, "log10_rate_of_the_fastest_reaction_per_site_per_second": {"r²SCAN+rVV10": [1.4, 0.6, 0.2], "rev-vdW-DF2": [0.8, 0.1, -0.2], "optB88-vdW": [2.9, 1.8, 1.2], "HSE06-D3(BJ)": [3.8, 2.7, 1.9], "ωB97M-V": [0.9, 0.2, -0.1], "spread": [3.0, 2.6, 2.1]}}}, "inhibitor_on_the_clean_surfaces": {"H-terminated Si": {"cell": "1.18 nm², 80 atoms before the gas, 2×2 k-points and 510 eV", "whole_molecule": {"held_by": "no bond or hydrogen bond, going by distances", "shortest_distances_Å": {"its N to the face's H": 2.29}, "binding_energy_eV": {"r²SCAN+rVV10": -0.45, "rev-vdW-DF2": -0.45, "optB88-vdW": -0.61, "HSE06-D3(BJ)": -0.55, "ωB97M-V": -0.53, "spread": "0.16 eV (36%)"}, "vibrations": "calculated", "desorption": {"log10_rate_constant_per_second": {"r²SCAN+rVV10": ["at once", "at once", "at once"], "rev-vdW-DF2": ["at once", "at once", "at once"], "optB88-vdW": [12.0, 13.1, "at once"], "HSE06-D3(BJ)": [12.6, "at once", "at once"], "ωB97M-V": [12.8, "at once", "at once"]}}}, "fastest_reaction_by_r²SCAN+rVV10_at_400_C": {"equation": "Si–H* + SiMe₃(NMe₂) → Si–SiMe₃* + HNMe₂", "sort": "exchange of its NMe₂ with the face's Si–H", "lengths_at_its_top_Å": {"Si–H, parting": 2.41, "H–N, forming": 1.02, "Si–Si, forming": 2.81}, "barrier_eV": {"r²SCAN+rVV10": 1.22, "rev-vdW-DF2": 1.15, "optB88-vdW": 1.23, "HSE06-D3(BJ)": 1.08, "ωB97M-V": 1.31, "spread": "0.23 eV (19%)"}, "top_eV": {"r²SCAN+rVV10": 0.77, "rev-vdW-DF2": 0.7, "optB88-vdW": 0.62, "HSE06-D3(BJ)": 0.53, "ωB97M-V": 0.78, "spread": "0.25 eV (32%)"}, "reaction_energy_with_the_by_product_in_the_gas_eV": {"r²SCAN+rVV10": 0.11, "rev-vdW-DF2": 0.04, "optB88-vdW": 0.01, "HSE06-D3(BJ)": -0.16, "ωB97M-V": 0.1, "spread": "0.27 eV (245%)"}, "desorption_barrier_of_the_by_product_eV": {"r²SCAN+rVV10": 0.29, "rev-vdW-DF2": 0.29, "optB88-vdW": 0.38, "HSE06-D3(BJ)": 0.33, "ωB97M-V": 0.33, "spread": "0.09 eV (31%)"}, "vibrations": "calculated", "log10_prefactor_per_second_at_400_C": 11.0}, "log10_rate_of_the_fastest_reaction_per_site_per_second": {"r²SCAN+rVV10": [-10.4, -8.2, -6.8], "rev-vdW-DF2": [-9.6, -7.6, -6.4], "optB88-vdW": [-8.9, -7.1, -5.9], "HSE06-D3(BJ)": [-8.0, -6.4, -5.3], "ωB97M-V": [-10.4, -8.3, -6.9], "spread": [2.4, 1.9, 1.6]}, "other_reactions": [{"equation": "Si–H* + SiMe₃(NMe₂) → Si–NMe₂* + SiHMe₃", "r²SCAN+rVV10": {"top_eV": 0.92, "reaction_energy_with_the_by_product_in_the_gas_eV": -0.03}}, {"equation": "SiMe₃(NMe₂) → SiMe₃* + NMe₂*, opening one of the face's Si–Si bonds", "r²SCAN+rVV10": {"top_eV": 1.59, "reaction_energy_eV": 0.04}, "notes_on_the_results": {"doubts": ["At 400 °C its product mostly falls back."]}}]}, "SiO₂": {"cell": "1.45 nm², 101 atoms before the gas, 1×1 k-points and 540 eV", "whole_molecule": {"held_by": "1 hydrogen bond between its N and the face's H", "shortest_distances_Å": {"its N to the face's H": 1.61}, "its_most_stretched_bond": "Si–N, by 3%", "bader_charge_of_the_bound_molecule_e": 0.12, "binding_energy_eV": {"r²SCAN+rVV10": -1.08, "rev-vdW-DF2": -1.06, "optB88-vdW": -1.3, "HSE06-D3(BJ)": -1.18, "ωB97M-V": -1.06, "spread": "0.24 eV (22%)"}, "vibrations": "calculated", "desorption": {"log10_prefactor_per_second_at_400_C": 18.2, "log10_rate_constant_per_second": {"r²SCAN+rVV10": [8.8, 10.9, 12.2], "rev-vdW-DF2": [9.0, 11.1, 12.4], "optB88-vdW": [6.7, 9.3, 10.9], "HSE06-D3(BJ)": [7.9, 10.2, 11.7], "ωB97M-V": [9.1, 11.1, 12.4], "spread": [2.4, 1.8, 1.5]}}}, "fastest_reaction_by_r²SCAN+rVV10_at_400_C": {"equation": "O–H* + SiMe₃(NMe₂) → O–SiMe₃* + HNMe₂", "doubts": ["Some of these results are doubtful; see the notes after them."], "sort": "exchange of its NMe₂ with the face's O–H", "lengths_at_its_top_Å": {"O–H, parting": 2.16, "H–N, forming": 1.02, "Si–O, forming": 1.93}, "barrier_eV": {"r²SCAN+rVV10": 0.45, "rev-vdW-DF2": 0.48, "optB88-vdW": 0.43, "HSE06-D3(BJ)": 0.54, "ωB97M-V": 0.38, "spread": "0.16 eV (36%)"}, "top_eV": {"r²SCAN+rVV10": -0.64, "rev-vdW-DF2": -0.59, "optB88-vdW": -0.87, "HSE06-D3(BJ)": -0.64, "ωB97M-V": -0.68, "spread": "0.28 eV (44%)"}, "reaction_energy_with_the_by_product_in_the_gas_eV": {"r²SCAN+rVV10": -0.99, "rev-vdW-DF2": -0.92, "optB88-vdW": -1.02, "HSE06-D3(BJ)": -1.01, "ωB97M-V": -1.0, "spread": "0.10 eV (10%)"}, "desorption_barrier_of_the_by_product_eV": {"r²SCAN+rVV10": 0.51, "rev-vdW-DF2": 0.47, "optB88-vdW": 0.66, "HSE06-D3(BJ)": 0.54, "ωB97M-V": 0.54, "spread": "0.19 eV (37%)"}, "vibrations": "calculated", "log10_prefactor_per_second_at_400_C": 12.1, "notes_on_the_results": {"doubts": ["An approximate top stands in for its transition state, so its rate is rough.", "Its top is a saddle that a separate search of ours found, and wasn't converged again here."]}}, "log10_rate_of_the_fastest_reaction_per_site_per_second": {"r²SCAN+rVV10": [3.3, 2.4, 1.7], "rev-vdW-DF2": [2.8, 2.0, 1.4], "optB88-vdW": [5.1, 4.1, 3.2], "HSE06-D3(BJ)": [3.3, 2.3, 1.7], "ωB97M-V": [3.7, 2.6, 2.0], "spread": [2.3, 2.1, 1.8]}}}, "inhibitor_layers": {"H-terminated Si": {"no_layer": "No layer was built, since by r²SCAN+rVV10 the whole molecule leaves within a second even at 100 °C, and no reaction that was found would leave a lasting product within an hour at 1 kPa and up to 400 °C."}, "SiO₂": {"form": "a layer of SiC₃H₉ from SiMe₃(NMe₂), held by Si–O bonds, in place of some of the face's H (SiMe₃(NMe₂) + H* → SiC₃H₉* + C₂H₇N)", "molecules_in_the_cell": 4, "molecules_per_nm2": 2.8, "height_Å": 3.1, "bonds_to_the_face": {"Si–O": {"for_each_molecule": 1.0, "mean_Å": 1.67}}, "share_of_the_face_hidden_from_above": 0.79, "widest_opening_from_above_Å": 3.2, "widest_opening_with_one_missing_Å": 5.1, "face's_protons_left_in_the_cell": {"O–H": 2}, "energy_of_adding_the_first_eV": {"r²SCAN+rVV10": -1.06, "rev-vdW-DF2": -0.97, "optB88-vdW": -1.11, "HSE06-D3(BJ)": -1.12, "ωB97M-V": -1.06, "spread": "0.15 eV (14%)"}, "loss_by_heat": {"equation": "C₃H₉OSi* + H* → C₃H₁₀OSi", "doubts": ["Some of these results are doubtful; see the notes after them."], "top_eV": {"r²SCAN+rVV10": 1.49, "rev-vdW-DF2": 1.39, "optB88-vdW": 1.46, "HSE06-D3(BJ)": 1.59, "ωB97M-V": 1.52, "spread": "0.20 eV (13%)"}, "reaction_energy_with_the_by_product_in_the_gas_eV": {"r²SCAN+rVV10": 2.16, "rev-vdW-DF2": 1.95, "optB88-vdW": 2.21, "HSE06-D3(BJ)": 2.31, "ωB97M-V": 2.17, "spread": "0.36 eV (17%)"}, "vibrations": "calculated and estimated", "log10_rate_per_molecule_per_second": {"r²SCAN+rVV10": [-1.4, 2.0, 4.1], "rev-vdW-DF2": [-0.4, 2.7, 4.7], "optB88-vdW": [-1.5, 2.2, 4.3], "HSE06-D3(BJ)": [-2.5, 1.3, 3.5], "ωB97M-V": [-1.7, 1.8, 3.9], "spread": [2.1, 1.4, 1.2]}, "notes_on_the_results": {"doubts": ["Its top has no imaginary vibration among the atoms that were moved, so it's very flat, or needs more of the face to move.", "A path with a saddle 0.28 eV lower was passed over, for its poorer product or its other stages.", "The step C₃H₉OSi* + H* → C₃H₁₀OSi uses up a cell's 2 remaining acidic H, so by itself it can take at most 2 of its 4 molecules, and only thins the layer.", "The layer is crowded, in that its weakest molecule gains 0.4 eV less than a lone one in r²SCAN+rVV10. Any one molecule's loss can relieve that, so a fast loss may only thin the layer."]}}, "loss_by_NH₃": {"equation": "C₃H₉Si* + NH₃ → C₃H₁₁NSi + H*", "doubts": ["Some of these results are doubtful; see the notes after them."], "top_eV": {"rev-vdW-DF2": 0.88, "optB88-vdW": 0.89, "HSE06-D3(BJ)": 0.94, "ωB97M-V": 0.94}, "reaction_energy_with_the_by_product_in_the_gas_eV": {"rev-vdW-DF2": 1.04, "optB88-vdW": 1.29, "HSE06-D3(BJ)": 1.15, "ωB97M-V": 1.1}, "vibrations": "calculated", "log10_rate_per_molecule_per_second": {"optB88-vdW": [-8.4, -6.3, -4.9], "HSE06-D3(BJ)": [-8.9, -6.7, -5.2], "ωB97M-V": [-8.9, -6.6, -5.2]}, "notes_on_the_results": {"doubts": ["The layer is crowded, in that its weakest molecule gains 0.4 eV less than a lone one in r²SCAN+rVV10. Any one molecule's loss can relieve that, so a fast loss may only thin the layer."]}}}}, "precursor_on_a_full_layer": {"SiO₂": {"note": "These take the layer as given, though r²SCAN+rVV10 doesn't show it to stay at 400 or 550 °C.", "cell": "1.45 nm², with 149 atoms in the slab and its layer, 1×1 k-points and a cutoff of 540 eV", "whole_molecule": {"held_by": "no bond or hydrogen bond, going by distances", "shortest_distances_Å": {"its I to an inhibitor's H": 3.2}, "height_of_its_Ti_above_the_undisturbed_layer's_highest_heavy_atom_Å": 2.5, "bader_charge_of_the_bound_molecule_e": 0.03, "binding_energy_eV": {"r²SCAN+rVV10": -0.47, "rev-vdW-DF2": -0.42, "optB88-vdW": -0.64, "HSE06-D3(BJ)": -0.7, "ωB97M-V": -0.56, "spread": "0.28 eV (60%)"}, "vibrations": "estimated", "desorption": {"log10_rate_constant_per_second": {"r²SCAN+rVV10": ["at once", "at once", "at once"], "rev-vdW-DF2": ["at once", "at once", "at once"], "optB88-vdW": [12.6, "at once", "at once"], "HSE06-D3(BJ)": [12.0, "at once", "at once"], "ωB97M-V": ["at once", "at once", "at once"]}}}, "fastest_reaction_by_r²SCAN+rVV10_at_400_C": {"equation": "O–H* + TiI₄ → O–TiI₃* + HI", "sort": "exchange of its I with the face's O–H", "lengths_at_its_top_Å": {"O–H, parting": 1.12, "H–I, forming": 1.93, "Ti–O, forming": 1.99}, "barrier_eV": {"r²SCAN+rVV10": 2.43, "rev-vdW-DF2": 2.58, "optB88-vdW": 2.47, "HSE06-D3(BJ)": 2.33, "ωB97M-V": 2.27, "spread": "0.31 eV (13%)"}, "top_eV": {"r²SCAN+rVV10": 1.96, "rev-vdW-DF2": 2.16, "optB88-vdW": 1.83, "HSE06-D3(BJ)": 1.62, "ωB97M-V": 1.71, "spread": "0.54 eV (28%)"}, "reaction_energy_with_the_by_product_in_the_gas_eV": {"r²SCAN+rVV10": 1.48, "rev-vdW-DF2": 1.59, "optB88-vdW": 1.32, "HSE06-D3(BJ)": 1.24, "ωB97M-V": 1.07, "spread": "0.52 eV (35%)"}, "desorption_barrier_of_the_by_product_eV": "The products lie under 0.1 eV higher apart than where the path ended, which may be a strained state.", "vibrations": "from the clean face and estimated", "log10_prefactor_per_second_at_400_C": 11.7}, "log10_rate_of_the_fastest_reaction_per_site_per_second": {"r²SCAN+rVV10": [-20.9, -16.7, -14.0], "rev-vdW-DF2": [-22.4, -17.9, -14.9], "optB88-vdW": [-19.1, -15.3, -12.9], "HSE06-D3(BJ)": [-17.6, -14.1, -11.9], "ωB97M-V": [-18.1, -14.6, -12.3], "spread": [4.8, 3.8, 3.0]}, "other_reactions": [{"equation": "O–[C₃H₉Si]* + TiI₄ → O–TiI₃* + [C₃H₉Si]I, where the inhibitor's group is in square brackets", "r²SCAN+rVV10": {"top_eV": 1.98, "reaction_energy_with_the_by_product_in_the_gas_eV": -0.05}}]}}, "precursor_on_a_layer_with_one_molecule_missing": {"SiO₂": {"note": "These take the layer as given, though r²SCAN+rVV10 doesn't show it to stay at 400 or 550 °C.", "cell": "1.45 nm², with 137 atoms in the slab and its layer, 1×1 k-points and a cutoff of 540 eV", "whole_molecule": {"held_by": "no bond or hydrogen bond, going by distances", "shortest_distances_Å": {"its I to the face's Si": 3.94}, "height_of_its_Ti_above_the_undisturbed_layer's_highest_heavy_atom_Å": 1.5, "bader_charge_of_the_bound_molecule_e": 0.05, "binding_energy_eV": {"r²SCAN+rVV10": -0.56, "rev-vdW-DF2": -0.51, "optB88-vdW": -0.77, "HSE06-D3(BJ)": -0.82, "ωB97M-V": -0.66, "spread": "0.31 eV (55%)"}, "vibrations": "estimated", "desorption": {"log10_rate_constant_per_second": {"r²SCAN+rVV10": ["at once", "at once", "at once"], "rev-vdW-DF2": ["at once", "at once", "at once"], "optB88-vdW": [11.3, 12.7, "at once"], "HSE06-D3(BJ)": [10.8, 12.3, 13.2], "ωB97M-V": [12.3, "at once", "at once"]}}}, "fastest_reaction_by_r²SCAN+rVV10_at_400_C": {"equation": "O–H* + TiI₄ → O–TiI₃* + HI", "sort": "exchange of its I with the face's O–H", "lengths_at_its_top_Å": {"O–H, parting": 1.26, "H–I, forming": 1.88, "Ti–O, forming": 1.98}, "barrier_eV": {"r²SCAN+rVV10": 0.9, "rev-vdW-DF2": 1.0, "optB88-vdW": 0.93, "HSE06-D3(BJ)": 0.89, "ωB97M-V": 0.88, "spread": "0.12 eV (13%)"}, "top_eV": {"r²SCAN+rVV10": 0.34, "rev-vdW-DF2": 0.49, "optB88-vdW": 0.16, "HSE06-D3(BJ)": 0.07, "ωB97M-V": 0.21, "spread": "0.42 eV (124%)"}, "reaction_energy_with_the_by_product_in_the_gas_eV": {"r²SCAN+rVV10": 0.19, "rev-vdW-DF2": 0.25, "optB88-vdW": 0.01, "HSE06-D3(BJ)": -0.04, "ωB97M-V": -0.09, "spread": "0.34 eV (179%)"}, "desorption_barrier_of_the_by_product_eV": {"r²SCAN+rVV10": 0.16, "rev-vdW-DF2": 0.07, "optB88-vdW": 0.2, "HSE06-D3(BJ)": 0.27, "ωB97M-V": 0.23, "spread": "0.20 eV (125%)"}, "vibrations": "calculated and from the clean face and estimated", "log10_prefactor_per_second_at_400_C": 12.9}, "log10_rate_of_the_fastest_reaction_per_site_per_second": {"r²SCAN+rVV10": [-3.6, -3.0, -2.5], "rev-vdW-DF2": [-5.0, -4.1, -3.5], "optB88-vdW": [-1.8, -1.6, -1.4], "HSE06-D3(BJ)": [-1.0, -1.0, -0.9], "ωB97M-V": [-2.4, -2.1, -1.8], "spread": [4.0, 3.1, 2.6]}, "other_reactions": [{"equation": "O–[C₃H₉Si]* + TiI₄ → O–TiI₃* + [C₃H₉Si]I, where the inhibitor's group is in square brackets", "r²SCAN+rVV10": {"top_eV": 1.64, "reaction_energy_with_the_by_product_in_the_gas_eV": -0.03}}]}}, "comparison": {"about": "These are calculated steps on ideal slabs, and no forecast of whether or where a film grows, even where the methods agree. A rule that we built on such steps called 22 of 50 published cases of selective deposition rightly (44%), where always saying “no selectivity” gets 25. What follows comes from the same states as the rates above. The precursor's uptake is how often an empty site gains it for at least a second. Where the bound molecule stays that long, every collision is assumed to count, less any that a calculated saddle before that state turns back. Otherwise it's the collisions times the chance of its likeliest reaction that leaves its central atom there. It has a range where a product can fall back or carry that atom off, or where the whole molecule, if it ignored its neighbours, would fill most sites but leaves within a second, as the further step that uses that state up takes a second or no time. Where r²SCAN+rVV10 has a by-product leave within that second, its calculated exit is the further step, and gives no range. By our own criterion the inhibitor stays where a lone molecule takes the layer's form within 100 s at 100 Pa, and then can't return to the gas within a second. A form that loses an H to a metal, or an acidic one to a bare metallic nitride's N or a metal's adsorbed O (whose hop to the metal is assumed), stays instead unless it's over 0.2 eV uphill in free energy, with that H adsorbed or gone as H₂ at 0.1 Pa, and always where we lack the H's energy. The layer is then taken to be complete, unless heat removes one of its molecules, or takes one over the top of a scission on a metal (other than a β hydrogen's), within a second, which may only thin it, and the precursor then has no rate. Nor has it where a form that wouldn't last crosses such a top, or loses one of two fragments other than H, sooner than it returns to the gas. Otherwise, where no form stays the surface is taken to be clean, though a few molecules may still break there, and where only another form does, whose layer wasn't calculated, the precursor has no rate. A layer is full by our own cut-off on what a further molecule gains, and a missing molecule's site is as it was before the inhibitor came. Further bonds, cross-links and reactions of a molecule's leftover ligands are left out, and only a few sorts of loss were searched. A form that has given off a by-product is assumed not to return, though on a hydroxylated oxide it might, by taking a neighbouring OH's proton.", "the_inhibitor's_fate": {"H-terminated Si": {"r²SCAN+rVV10": ["reacts too slowly to stay", "reacts too slowly to stay", "reacts too slowly to stay"], "rev-vdW-DF2": ["reacts too slowly to stay", "reacts too slowly to stay", "reacts too slowly to stay"], "optB88-vdW": ["reacts too slowly to stay", "reacts too slowly to stay", "reacts too slowly to stay"], "HSE06-D3(BJ)": ["reacts too slowly to stay", "reacts too slowly to stay", "reacts too slowly to stay"], "ωB97M-V": ["reacts too slowly to stay", "reacts too slowly to stay", "reacts too slowly to stay"]}, "SiO₂": {"r²SCAN+rVV10": ["stays", "is thinned by heat", "is thinned by heat"], "rev-vdW-DF2": ["stays", "is thinned by heat", "is thinned by heat"], "optB88-vdW": ["stays", "is thinned by heat", "is thinned by heat"], "HSE06-D3(BJ)": ["stays", "is thinned by heat", "is thinned by heat"], "ωB97M-V": ["stays", "is thinned by heat", "is thinned by heat"]}}, "log10_of_the_precursor's_uptake_on_H-terminated Si_over_that_on_SiO₂": {"without the inhibitor": {"r²SCAN+rVV10": ["-15.3 to -9.1", "-11.7 to -6.9", "-9.4 to -5.4"], "rev-vdW-DF2": ["-13.9 to -8.1", "-10.6 to -6.1", "-8.5 to -4.8"], "optB88-vdW": ["-15.0 to -9.1", "-11.5 to -6.9", "-9.2 to -5.5"], "HSE06-D3(BJ)": ["-11.3 to -6.2", "-8.9 to -4.9", "-7.1 to -3.8"], "spread": [4.0, 2.8, 2.3]}}, "at_400_C": {"the inhibitor": "By r²SCAN+rVV10, on H-terminated Si the inhibitor reacts too slowly to stay, and on SiO₂ it is thinned by heat. On SiO₂ the inhibitor's own barrier is rough, as its top is no saddle. On SiO₂ heat removes a better-held molecule of the layer in very roughly 10^-2 s (C₃H₉OSi* + H* → C₃H₁₀OSi, +2.2 eV), but that uses up the acidic H, and so only thins it. What that leaves can differ from the calculated gap.", "without the inhibitor": "By r²SCAN+rVV10, on H-terminated Si the precursor is taken up by reacting (Si–H* + TiI₄ → Si–TiI₃* + HI), at under 10^-10 s⁻¹, or at about 10^-6 s⁻¹ if the product of another path (Si–H* + TiI₄ → Si–I* + TiHI₃), which can fall back or desorb, is used up at once. On H-terminated Si every H is taken to stay, but some may leave as H₂ at this temperature, and the uptake at the freed atoms, which is left out, could be far faster and so overturn any lead of the other face's. On SiO₂ the precursor is taken up by reacting (O–H* + TiI₄ → O–TiI₃* + HI), at about 10^1 s⁻¹. On SiO₂ that reaction may have an easier way than the one that is given, so the rate may be too low. Its calculated uptake is at least tenfold faster on SiO₂ by all 4 methods."}}, "run_times": {"about": "Measured hours of all the calculations that this pair draws on, most of which other records share. A card is a GPU.", "programs": ["dft", "dft", "PET-MAD-S 1.6.0", "simple-dftd3 1.7"], "r²SCAN+rVV10": {"core_hours": 406.7}, "rev-vdW-DF2": {"core_hours": 29.08}, "optB88-vdW": {"core_hours": 32.5}, "HSE06-D3(BJ)": {"core_hours": 72.95, "card_hours": 0.21}, "ωB97M-V": {"core_hours": 86.32, "card_hours": 0.38}, "searches, and other runs": {"core_hours": 335.82, "card_hours": 0.24}}}